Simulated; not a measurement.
{"material": "amorphous CaO on GaN", "family": "amorphous insulators on GaN and silicon carbide", "design": {"channel": "GaN", "host": "Ca", "guest": null, "share": 0.5, "nitrogen": 0}, "what": "one cell of amorphous CaO", "formula": "Ca56O56", "method": "Quenched from the melt with the learned potential PET-MAD, which also gave the vibrations, and relaxed with its cell in r²SCAN (our DFT code). The gap with vibrations is from one snapshot, so its difference from the gap at rest is noisy. A gap is at Γ. It passes over one filled level for every 20 anions, and up to as many empty ones that are spread over fewer than ten atoms. The optical permittivity is from r²SCAN in VASP.", "check_against_measurements": {"summary": "Barriers for holes were compared with 18 photoemission values from three groups, mostly of simple oxides on GaN. A change of insulator within one group's values was 0.63 eV off, against 1.03 eV for predicting no change, but among the metal oxides alone it was hardly better than predicting no change. Barriers for electrons failed the same check (1.6 eV off, no better than no change), and oxynitrides, the interface's own dipole and the other properties are unchecked.", "properties": {"barrier for holes": {"bar": "missed, with an error in a change of 0.63 eV, where 0.5 was allowed and predicting no change gives 1.03", "least_change_taken_as_resolved": "0.65 eV"}}, "failed": {"barrier for electrons": "an error in a change of 1.63 eV, against a bar of 0.50 and 1.60 for predicting no change"}}, "known_limit": "Against 12 measured cases on GaN and SiC, ten of this method's conduction edges were within about 0.8 eV, as often high as low. MgO's was about 3 eV too low, and that of an oxide of Al and Ti 1.5 eV too high. So a change in the barrier for electrons between insulators was no better than predicting none.", "caveats": ["By our own rule, a cell is partly crystallised if its cations' strongest Bragg peak is over half a perfect crystal's. Glassy ones have 0.15 to 0.4 of it, and some lie between.", "The hybrid's gaps of these glasses can miss those of real films by about 2 eV either way. Silica's is 9.9 eV against a measured 8.9 (Afanas'ev and Stesmans, 2000), and MgO's barriers on GaN are 2.3 eV for holes and 0.1 for electrons, against a measured 1.2 and 2.8 (Supardan and colleagues, 2019)."], "quench_ps": 14.4, "partly_crystallised": false, "gap_ev": {"r2scan": 3.036, "hse06": 3.956, "dielectric_dependent_pbe0": 5.166, "dielectric_dependent_pbe0_with_vibrations": 4.811}, "cations": {"Ca": {"anions_around": 4.964, "median_bond_angstrom": 2.332}}, "largest_force_left_ev_angstrom": 0.012, "structure_from_learned_potential": {"lattice_angstrom": [[12.253, 0.0, 0.0], [0.0, 12.253, 0.0], [0.0, 0.0, 12.253]], "sites_fractional": [["Ca", 0.1008, 0.6725, 0.6067], ["Ca", 0.494, 0.6626, 0.4979], ["Ca", 0.9746, 0.7031, 0.1394], ["Ca", 0.8923, 0.044, 0.64], ["Ca", 0.7662, 0.164, 0.1014], ["O", 0.3659, 0.2434, 0.3248], ["O", 0.7197, 0.9012, 0.2591], ["O", 0.0275, 0.9501, 0.5272], ["Ca", 0.8153, 0.8014, 0.6936], ["O", 0.9108, 0.0684, 0.0145], ["O", 0.5234, 0.732, 0.3252], ["Ca", 0.5798, 0.4275, 0.6407], ["Ca", 0.2944, 0.4651, 0.6415], ["O", 0.5989, 0.7101, 0.0969], ["O", 0.4664, 0.9235, 0.005], ["Ca", 0.8025, 0.9567, 0.91], ["O", 0.299, 0.7349, 0.2182], ["O", 0.5804, 0.0516, 0.4522], ["O", 0.5362, 0.4548, 0.2303], ["Ca", 0.0992, 0.9601, 0.7177], ["Ca", 0.4128, 0.2031, 0.6973], ["Ca", 0.7558, 0.6048, 0.5107], ["Ca", 0.6946, 0.4027, 0.1574], ["Ca", 0.4143, 0.3418, 0.1539], ["O", 0.603, 0.227, 0.1602], ["O", 0.4449, 0.5703, 0.6769], ["Ca", 0.7549, 0.0201, 0.4063], ["O", 0.8288, 0.5706, 0.1173], ["Ca", 0.134, 0.4056, 0.1252], ["Ca", 0.2247, 0.1545, 0.934], ["O", 0.0845, 0.5263, 0.981], ["Ca", 0.0514, 0.6718, 0.8797], ["O", 0.0555, 0.2836, 0.5014], ["O", 0.9403, 0.9049, 0.7931], ["O", 0.0287, 0.1346, 0.7326], ["O", 0.3309, 0.6981, 0.9486], ["Ca", 0.5393, 0.1685, 0.3202], ["O", 0.5431, 0.2861, 0.5087], ["Ca", 0.8697, 0.9426, 0.1744], ["O", 0.4569, 0.8101, 0.7776], ["Ca", 0.502, 0.1017, 0.0619], ["O", 0.6447, 0.7268, 0.5903], ["Ca", 0.8956, 0.286, 0.6357], ["Ca", 0.4981, 0.7542, 0.9556], ["Ca", 0.9025, 0.4627, 0.9714], ["O", 0.09, 0.2704, 0.9847], ["Ca", 0.2847, 0.8814, 0.9843], ["O", 0.4525, 0.0189, 0.2354], ["Ca", 0.3487, 0.9367, 0.6999], ["Ca", 0.1307, 0.4049, 0.8449], ["O", 0.9029, 0.0999, 0.2659], ["O", 0.1365, 0.7227, 0.4394], ["O", 0.2799, 0.0821, 0.6014], ["O", 0.8751, 0.6146, 0.8636], ["O", 0.5098, 0.0414, 0.6932], ["Ca", 0.6981, 0.7118, 0.2624], ["Ca", 0.1526, 0.2062, 0.6336], ["O", 0.7758, 0.4366, 0.6048], ["Ca", 0.9579, 0.781, 0.4322], ["O", 0.6612, 0.0727, 0.9646], ["O", 0.9164, 0.6755, 0.6023], ["Ca", 0.2872, 0.1094, 0.2106], ["O", 0.1145, 0.779, 0.0327], ["O", 0.6831, 0.8083, 0.8497], ["Ca", 0.563, 0.9571, 0.8446], ["Ca", 0.7628, 0.6971, 0.9865], ["O", 0.9568, 0.3772, 0.7933], ["Ca", 0.2231, 0.6267, 0.0734], ["Ca", 0.8965, 0.5252, 0.7115], ["Ca", 0.9328, 0.2526, 0.3632], ["O", 0.8046, 0.1908, 0.4969], ["O", 0.3506, 0.1979, 0.0546], ["O", 0.203, 0.8073, 0.6783], ["Ca", 0.2012, 0.323, 0.3883], ["O", 0.397, 0.8742, 0.5091], ["O", 0.1615, 0.0188, 0.0935], ["Ca", 0.9401, 0.2079, 0.8751], ["Ca", 0.049, 0.0259, 0.3671], ["Ca", 0.7075, 0.356, 0.4477], ["Ca", 0.5789, 0.6874, 0.7429], ["O", 0.2912, 0.4751, 0.4565], ["O", 0.8089, 0.3699, 0.2984], ["O", 0.7614, 0.9398, 0.5759], ["Ca", 0.6805, 0.2368, 0.8688], ["O", 0.5939, 0.5149, 0.4722], ["O", 0.7922, 0.3141, 0.0037], ["O", 0.2991, 0.4829, 0.1681], ["O", 0.2226, 0.9864, 0.8536], ["O", 0.8397, 0.6594, 0.3599], ["O", 0.2314, 0.9813, 0.3441], ["Ca", 0.0354, 0.9325, 0.9675], ["Ca", 0.5674, 0.8881, 0.1658], ["Ca", 0.4576, 0.4101, 0.3973], ["Ca", 0.4589, 0.6159, 0.1938], ["O", 0.9986, 0.8638, 0.2711], ["O", 0.263, 0.31, 0.7392], ["O", 0.56, 0.2871, 0.7497], ["O", 0.1634, 0.5635, 0.7381], ["O", 0.7927, 0.1636, 0.7478], ["O", 0.0981, 0.2682, 0.2508], ["Ca", 0.9087, 0.5177, 0.2767], ["Ca", 0.3919, 0.8562, 0.3261], ["O", 0.0746, 0.5636, 0.2199], ["Ca", 0.2152, 0.601, 0.3296], ["Ca", 0.2064, 0.8774, 0.5025], ["Ca", 0.5794, 0.9057, 0.5652], ["Ca", 0.3858, 0.062, 0.4602], ["Ca", 0.1644, 0.863, 0.2076], ["Ca", 0.0343, 0.1555, 0.1229], ["Ca", 0.6456, 0.1539, 0.6106], ["Ca", 0.3147, 0.6853, 0.7689], ["O", 0.8778, 0.8282, 0.0328]]}, "structure_after_r2scan": {"lattice_angstrom": [[12.229, -0.035, 0.17], [-0.035, 12.159, 0.222], [0.17, 0.222, 12.361]], "sites_fractional": [["Ca", 0.1011, 0.6814, 0.6159], ["Ca", 0.5094, 0.669, 0.4839], ["Ca", 0.9427, 0.7021, 0.1654], ["Ca", 0.8726, 0.0576, 0.6562], ["Ca", 0.7503, 0.1348, 0.0912], ["O", 0.3762, 0.232, 0.3321], ["O", 0.7126, 0.0048, 0.2434], ["O", 0.9274, 0.9288, 0.5247], ["Ca", 0.8176, 0.8153, 0.6789], ["O", 0.9119, 0.059, 0.0295], ["O", 0.5458, 0.7197, 0.3007], ["Ca", 0.5846, 0.4405, 0.644], ["Ca", 0.3051, 0.4693, 0.6196], ["O", 0.5744, 0.7054, 0.0701], ["O", 0.4295, 0.9649, 0.9224], ["Ca", 0.797, 0.9243, 0.9304], ["O", 0.2962, 0.7328, 0.206], ["O", 0.5891, 0.0681, 0.4592], ["O", 0.551, 0.4573, 0.2231], ["Ca", 0.0941, 0.9597, 0.7188], ["Ca", 0.4311, 0.2462, 0.7358], ["Ca", 0.769, 0.6003, 0.5094], ["Ca", 0.7071, 0.3753, 0.151], ["Ca", 0.4301, 0.3333, 0.1473], ["O", 0.5936, 0.2223, 0.1355], ["O", 0.4554, 0.5776, 0.6578], ["Ca", 0.777, 0.0307, 0.4197], ["O", 0.8182, 0.54, 0.1241], ["Ca", 0.1467, 0.4125, 0.1089], ["Ca", 0.2244, 0.1555, 0.9528], ["O", 0.0907, 0.5339, 0.969], ["Ca", 0.0314, 0.6968, 0.8883], ["O", 0.0689, 0.2857, 0.5006], ["O", 0.9459, 0.8827, 0.8161], ["O", 0.0191, 0.1351, 0.7251], ["O", 0.3225, 0.7254, 0.9345], ["Ca", 0.5621, 0.1054, 0.2824], ["O", 0.5116, 0.2971, 0.5539], ["Ca", 0.8785, 0.9525, 0.1884], ["O", 0.4709, 0.8247, 0.7398], ["Ca", 0.4963, 0.0858, 0.0357], ["O", 0.6632, 0.7348, 0.579], ["Ca", 0.9075, 0.2963, 0.639], ["Ca", 0.4928, 0.7901, 0.9357], ["Ca", 0.9158, 0.457, 0.9765], ["O", 0.09, 0.2744, 0.9856], ["Ca", 0.2753, 0.8928, 0.9933], ["O", 0.462, 0.984, 0.1929], ["Ca", 0.3426, 0.9622, 0.745], ["Ca", 0.1388, 0.4187, 0.8328], ["O", 0.9404, 0.0889, 0.2949], ["O", 0.14, 0.7324, 0.4472], ["O", 0.2534, 0.0506, 0.5932], ["O", 0.8698, 0.6109, 0.8792], ["O", 0.4854, 0.0775, 0.685], ["Ca", 0.6754, 0.5867, 0.2762], ["Ca", 0.1594, 0.203, 0.6346], ["O", 0.7767, 0.4354, 0.6048], ["Ca", 0.9557, 0.7553, 0.4323], ["O", 0.6651, 0.0615, 0.9491], ["O", 0.9152, 0.6693, 0.6074], ["Ca", 0.2999, 0.0916, 0.2187], ["O", 0.0873, 0.7866, 0.0415], ["O", 0.6782, 0.7985, 0.8536], ["Ca", 0.5889, 0.9723, 0.8049], ["Ca", 0.7391, 0.6727, 0.9953], ["O", 0.9638, 0.3844, 0.7924], ["Ca", 0.213, 0.6379, 0.0643], ["Ca", 0.8781, 0.5281, 0.7263], ["Ca", 0.9414, 0.2465, 0.3759], ["O", 0.8114, 0.1879, 0.5112], ["O", 0.3512, 0.1951, 0.064], ["O", 0.2021, 0.8158, 0.684], ["Ca", 0.2017, 0.3278, 0.3743], ["O", 0.4219, 0.8329, 0.4827], ["O", 0.1632, 0.0264, 0.1002], ["Ca", 0.9418, 0.2126, 0.8791], ["Ca", 0.0502, 0.9893, 0.3943], ["Ca", 0.7086, 0.3448, 0.4563], ["Ca", 0.5847, 0.6925, 0.7331], ["O", 0.3003, 0.4744, 0.434], ["O", 0.8022, 0.3528, 0.3062], ["O", 0.7106, 0.973, 0.6582], ["Ca", 0.6866, 0.2503, 0.88], ["O", 0.6131, 0.511, 0.4496], ["O", 0.8096, 0.2985, 0.007], ["O", 0.3114, 0.4812, 0.14], ["O", 0.1937, 0.9956, 0.8628], ["O", 0.8485, 0.6311, 0.3459], ["O", 0.2311, 0.9606, 0.3382], ["Ca", 0.0443, 0.9516, 0.9683], ["Ca", 0.6275, 0.8461, 0.1785], ["Ca", 0.4649, 0.4016, 0.3915], ["Ca", 0.4486, 0.612, 0.1696], ["O", 0.9887, 0.8482, 0.2796], ["O", 0.2647, 0.3149, 0.7299], ["O", 0.5632, 0.3388, 0.7933], ["O", 0.1875, 0.5637, 0.7182], ["O", 0.7902, 0.1922, 0.7499], ["O", 0.0721, 0.3106, 0.2476], ["Ca", 0.9283, 0.4832, 0.268], ["Ca", 0.4004, 0.8457, 0.3042], ["O", 0.0798, 0.5756, 0.2132], ["Ca", 0.2111, 0.6106, 0.3306], ["Ca", 0.2526, 0.878, 0.5095], ["Ca", 0.5599, 0.9075, 0.5704], ["Ca", 0.417, 0.1326, 0.5058], ["Ca", 0.1545, 0.8557, 0.2112], ["Ca", 0.0308, 0.1665, 0.1366], ["Ca", 0.6501, 0.1535, 0.6203], ["Ca", 0.3209, 0.6927, 0.7561], ["O", 0.8043, 0.8167, 0.0885]]}, "run_times": ["r²SCAN and HSE06 on the channel's crystal in our DFT code (4 atoms): 11 s on 16 vCPUs (Intel Xeon).", "melt, quench and vibrations of the glass with PET-MAD, 6 runs (112 atoms): 1,870 to 2,284 s each on 4 vCPUs (AMD EPYC).", "r²SCAN relaxation of the glass in our DFT code, 6 runs (112 atoms): 133 to 741 s each on 16 vCPUs (AMD EPYC).", "levels of the glass in our DFT code, once with HSE06 and twice with dielectric-dependent PBE0, 6 runs (112 atoms): 326 to 710 s each on 16 vCPUs (AMD EPYC, Intel Xeon).", "melt and quench of the insulator on the channel with PET-MAD, 10 runs (295 atoms): 620 to 1,533 s each on 16 vCPUs (AMD EPYC, Intel Xeon).", "r²SCAN relaxation of the stack in our DFT code, 10 runs (385 atoms): 475 to 1,328 s each on 16 vCPUs (AMD EPYC, Intel Xeon)."]}